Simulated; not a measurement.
{"material": "amorphous In₄₈Sn₃₄Si₁₈ oxide", "family": "amorphous oxide semiconductors", "design": {"base": "In", "second": "Sn", "second_percent": 34, "third": "Si", "third_percent": 18, "fourth": null, "fourth_percent": 0}, "nominal_atomic_percent": {"In": 17.39, "O": 63.77, "Si": 6.52, "Sn": 12.32}, "method": "One cell of this glass, which learned potentials quenched from the melt and DFT then relaxed. One cell's values scatter about the glass's. Springs kept the hot anions from pairing. So fast a quench leaves more disorder than a real glass has, and the composition may really crystallise or unmix. VASP then calculated the cells in r²SCAN+rVV10 at one k-point, without spin. A cell counts as relaxed if no force is over 0.15 eV/Å. A learned potential proposes how the ions follow a strain or a field, and directions in which it slides are pinned. That can leave one cell's modulus a fifth too high. The moduli are Voigt's averages, an upper bound. Neighbours are counted within 1.32 times the cation's usual distance to its three nearest anions, and their means are over the cations. The mean bond length averages each kind of bond's median. The formation energy is from the elements' crystals and molecules, whose runs had their own cutoff and k-meshes, with no correction. The electrons' responses are plain r²SCAN's. ε∞ is from our DFT code, by perturbation theory on a 3×3×3 mesh, with the cells as VASP had relaxed them. The ions' part of κ is VASP's, with Born charges from a finite field at one k-point. The spectrum is VASP's, of independent electrons on a 3×3×3 mesh, with the empty bands raised by HSE06's shift. Tauc's line is fitted where α is 30,000 to 200,000 per cm, and no gap is given where it ends well below the cells' lowest transitions. The index is at 633 nm, from our DFT code's ε∞, with that spectrum's dispersion.", "check_against_measurements": {"summary": "Against measurements on dense films and bulk glasses of oxides and oxynitrides, this method's mean error, and its root-mean-square error in a change, were: density 1% low and 5% (45 cases); Young's modulus 18% low and 21% (29 cases); index 1% high and 3% (34 cases); dielectric constant κ 3% low and 37% (76 cases); Tauc gap 13% low and 23% (31 cases, and 1 with no value). Over amorphous materials of all sorts, they were 1% high and 2% for 50 bond lengths, and 1% high and 13% for 53 coordination numbers. No formation energy or thermal conductivity was compared. Those cases had ε∞ from VASP's finite field at one k-point, so the index and κ with our DFT code's ε∞ haven't been compared with measurements.", "properties": {"density": {"bar": "met", "least_change_taken_as_resolved": "12%"}, "Young's modulus": {"bar": "missed, with an error in a change of 21% (23% among films), against a bar of 11% and 64% for predicting no change", "least_change_taken_as_resolved": "26%"}, "refractive index": {"bar": "missed, with an error in a change of 4.1% among films, against a bar of 3.5% and 19% for predicting no change", "least_change_taken_as_resolved": "7%"}, "dielectric constant κ": {"bar": "missed, with an error in a change of 37% (45% among films), against a bar of 15% and 90% for predicting no change", "least_change_taken_as_resolved": "57%"}, "mean bond length": {"bar": "missed, with an error in a change of 2.7% among films, against a bar of 2% and 22% for predicting no change", "least_change_taken_as_resolved": "4%"}, "mean coordination number": {"bar": "missed, with an error in a change of 13% (15% among films), against a bar of 10% and 69% for predicting no change", "least_change_taken_as_resolved": "17%"}}}, "atoms_in_the_cell": {"In": 18, "O": 65, "Si": 7, "Sn": 12}, "density_g_per_cm3": 5.979, "youngs_modulus_gpa": 101.059, "mean_coordination": 5.432, "mean_bond_length_angstrom": 2.064, "formation_energy_ev_per_atom": -2.007, "static_dielectric_constant": 13.576, "refractive_index": 2.016, "bulk_modulus_gpa": 97.605, "shear_modulus_gpa": 38.066, "electronic_dielectric_constant": 3.9, "hse06_gap_between_levels_at_gamma_ev": 2.712, "failures": [], "structure_from_the_learned_potential": {"cubic_cell_side_angstrom": 10.987, "positions_angstrom": {"In": [[5.606, 7.084, 4.002], [8.813, 10.233, 5.733], [8.215, 6.016, 5.737], [5.944, 6.392, 0.338], [7.136, 9.002, 8.569], [3.518, 9.358, 6.99], [6.892, 0.456, 0.329], [3.667, 8.031, 9.753], [7.837, 4.641, 2.587], [8.685, 5.993, 8.899], [2.609, 7.346, 4.646], [4.146, 1.253, 9.924], [0.583, 7.72, 9.932], [2.72, 4.65, 8.732], [0.199, 8.008, 6.754], [1.375, 10.334, 3.932], [4.52, 3.902, 1.806], [9.647, 3.131, 0.473]], "O": [[0.131, 4.599, 3.795], [2.963, 2.455, 2.338], [2.5, 8.618, 3.06], [1.195, 6.379, 5.812], [8.041, 2.0, 10.568], [10.344, 2.95, 5.876], [7.201, 4.683, 0.356], [10.086, 8.222, 0.226], [3.073, 0.986, 4.707], [10.069, 9.996, 3.66], [4.836, 3.033, 3.77], [9.686, 5.177, 1.65], [8.888, 1.21, 4.711], [0.915, 4.101, 7.663], [7.505, 9.223, 4.472], [4.416, 0.265, 7.007], [1.74, 9.142, 5.689], [1.477, 0.733, 7.067], [1.367, 5.671, 10.098], [4.472, 7.873, 0.643], [3.82, 5.729, 4.021], [3.175, 2.607, 8.602], [7.429, 10.559, 7.294], [2.103, 7.909, 8.331], [9.468, 4.154, 9.632], [5.312, 8.935, 2.958], [7.393, 7.165, 7.515], [7.974, 8.329, 1.727], [0.846, 3.407, 0.593], [2.056, 9.077, 10.983], [0.568, 10.299, 9.21], [3.241, 4.537, 0.343], [7.916, 9.777, 10.389], [2.538, 3.471, 5.547], [9.428, 7.911, 5.544], [4.798, 0.563, 2.725], [0.477, 1.271, 3.376], [10.297, 1.461, 8.49], [10.681, 7.175, 3.161], [8.689, 2.727, 2.282], [10.4, 10.141, 6.992], [7.639, 7.314, 10.29], [7.685, 0.119, 2.226], [3.258, 10.306, 9.074], [4.4, 7.981, 5.626], [2.314, 10.863, 2.094], [4.95, 2.805, 6.509], [4.95, 10.637, 0.211], [8.143, 3.98, 4.653], [1.3, 5.78, 1.74], [8.045, 2.449, 6.864], [9.445, 5.104, 7.083], [3.826, 5.38, 7.117], [7.757, 6.562, 3.768], [5.139, 8.357, 8.26], [4.629, 6.07, 9.572], [6.011, 1.632, 8.91], [6.808, 4.773, 8.553], [6.336, 0.886, 5.01], [5.281, 2.594, 0.26], [10.43, 1.106, 0.946], [2.125, 0.905, 10.696], [6.048, 5.648, 5.742], [10.14, 7.471, 8.483], [5.811, 5.525, 2.315]], "Si": [[3.883, 1.672, 3.488], [1.675, 4.834, 0.5], [10.901, 5.687, 2.613], [8.521, 8.442, 0.219], [8.761, 2.69, 5.397], [0.189, 0.256, 7.9], [1.948, 10.418, 10.029]], "Sn": [[5.535, 6.276, 7.709], [3.102, 1.795, 6.679], [9.52, 0.918, 2.787], [6.268, 1.248, 6.935], [4.422, 4.364, 5.366], [3.779, 9.505, 1.713], [10.033, 3.311, 7.918], [9.031, 8.199, 3.461], [6.307, 10.558, 3.604], [0.78, 4.446, 5.646], [1.344, 1.55, 1.512], [6.698, 3.32, 9.936]]}}, "structure_relaxed_by_dft": {"cubic_cell_side_angstrom": 10.95, "positions_angstrom": {"In": [[5.595, 7.062, 3.974], [8.785, 10.168, 5.707], [8.208, 5.983, 5.706], [5.954, 6.395, 0.345], [7.13, 8.969, 8.528], [3.517, 9.336, 6.944], [6.846, 0.48, 0.339], [3.665, 8.007, 9.707], [7.818, 4.617, 2.586], [8.675, 5.973, 8.855], [2.588, 7.326, 4.603], [4.129, 1.251, 9.882], [0.567, 7.72, 9.927], [2.722, 4.651, 8.743], [0.21, 7.981, 6.75], [1.374, 10.319, 3.933], [4.502, 3.894, 1.781], [9.603, 3.116, 0.467]], "O": [[0.039, 4.598, 3.845], [2.94, 2.471, 2.331], [2.466, 8.592, 3.025], [1.194, 6.363, 5.797], [8.022, 1.992, 10.518], [10.327, 2.895, 5.873], [7.194, 4.675, 0.341], [10.056, 8.268, 0.267], [3.063, 0.977, 4.69], [10.039, 9.955, 3.635], [4.822, 3.035, 3.753], [9.672, 5.156, 1.632], [8.851, 1.18, 4.703], [0.925, 4.064, 7.684], [7.464, 9.16, 4.453], [4.402, 0.276, 6.993], [1.741, 9.119, 5.672], [1.477, 0.721, 7.065], [1.326, 5.685, 10.106], [4.461, 7.844, 0.637], [3.794, 5.709, 3.987], [3.174, 2.609, 8.575], [7.4, 10.517, 7.25], [2.077, 7.867, 8.313], [9.421, 4.138, 9.593], [5.273, 8.909, 2.947], [7.388, 7.14, 7.466], [7.909, 8.271, 1.72], [0.826, 3.387, 0.579], [2.056, 9.056, 0.024], [0.554, 10.239, 9.194], [3.221, 4.485, 0.28], [7.862, 9.768, 10.362], [2.506, 3.465, 5.52], [9.417, 7.872, 5.512], [4.799, 0.58, 2.694], [0.465, 1.29, 3.374], [10.259, 1.441, 8.499], [10.677, 7.172, 3.109], [8.645, 2.705, 2.277], [10.364, 10.096, 6.968], [7.633, 7.306, 10.237], [7.665, 0.093, 2.216], [3.241, 10.26, 9.037], [4.392, 7.97, 5.577], [2.32, 10.855, 2.1], [4.938, 2.805, 6.48], [4.916, 10.596, 0.206], [8.117, 3.948, 4.649], [1.352, 5.68, 1.821], [8.03, 2.434, 6.864], [9.481, 5.09, 7.032], [3.803, 5.37, 7.09], [7.754, 6.519, 3.734], [5.131, 8.33, 8.214], [4.631, 6.043, 9.538], [5.994, 1.625, 8.878], [6.8, 4.76, 8.488], [6.29, 0.889, 4.981], [5.28, 2.585, 0.258], [10.386, 1.079, 0.937], [2.106, 0.919, 10.651], [6.033, 5.626, 5.701], [10.085, 7.48, 8.476], [5.791, 5.508, 2.301]], "Si": [[3.872, 1.672, 3.467], [1.662, 4.808, 0.509], [10.871, 5.655, 2.625], [8.481, 8.444, 0.224], [8.741, 2.659, 5.391], [0.181, 0.24, 7.889], [1.938, 10.385, 10.004]], "Sn": [[5.524, 6.257, 7.663], [3.084, 1.806, 6.658], [9.484, 0.901, 2.778], [6.246, 1.246, 6.907], [4.393, 4.357, 5.34], [3.751, 9.472, 1.693], [9.998, 3.276, 7.903], [9.011, 8.16, 3.431], [6.283, 10.514, 3.586], [0.751, 4.442, 5.676], [1.33, 1.553, 1.505], [6.686, 3.317, 9.88]]}}, "run_times": ["r²SCAN response to a field in our DFT code, 4 runs (97 to 102 atoms): 27 to 30 s each on one H100."]}